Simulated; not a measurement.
{"formula": "C10H14CuN2O6Se", "space_group": "P-1", "property": "effective masses", "method": {"name": "r²SCAN+rVV10 without spin–orbit coupling or phonons, as the bare bands' conductivity masses, averaged over each edge's carriers at 300 K", "program": "The DFT code and BoltzTraP2 26.3.1"}, "notes": ["A carrier's mass is the harmonic mean over directions.", "The distance to the next band is the least at one k-point, among the states within 0.1 eV of the edge.", "The moments are held in their order, which a real crystal may have lost at 300 K. Another order, even of nearly the same energy, can halve or double a heavy mass.", "Values are capped at 50 mₑ. A heavier mass is only rough, and the interpolation's noise can make it far too light.", "Coordinates of k are in the reciprocal axes of the conventional cell.", "The remaining notes are on the crystal's structure and ground state.", "r²SCAN binds monovalent Cu in oxides too weakly against divalent Cu and the metal, by about 0.1 eV for each Cu atom in our test against measurement. So it makes Cu₂O unstable against CuO and Cu, though the real one is stable.", "Without a U, the gap in r²SCAN+rVV10 of a compound with moments on an open d shell can be several times too narrow.", "r²SCAN+rVV10 can choose the wrong magnetic order, or give one to a crystal that really has none."], "caution": "Some of these results are doubtful; see the notes after them.", "structure": {"cell": {"a": 7.731, "b": 8.586, "c": 10.277, "alpha": 72.36, "beta": 88.59, "gamma": 76.33}, "sites": [["N", "2i", 0.0507, 0.1885, 0.0615], ["N", "2i", 0.2884, 0.9116, 0.1712], ["H", "2i", 0.0383, 0.5882, 0.3246], ["H", "2i", 0.1406, 0.6207, 0.9045], ["H", "2i", 0.1866, 0.1387, 0.7591], ["H", "2i", 0.2054, 0.4627, 0.1548], ["H", "2i", 0.3027, 0.0042, 0.5573], ["H", "2i", 0.3398, 0.2673, 0.3283], ["H", "2i", 0.3323, 0.4525, 0.4813], ["H", "2i", 0.3608, 0.9061, 0.848], ["H", "2i", 0.3819, 0.1562, 0.5564], ["H", "2i", 0.3875, 0.4415, 0.7709], ["H", "2i", 0.4127, 0.7386, 0.3477], ["H", "2i", 0.4469, 0.0995, 0.3127], ["H", "2i", 0.4168, 0.3523, 0.0305], ["H", "2i", 0.5189, 0.3713, 0.4346], ["Cu", "2i", 0.1232, 0.0659, 0.2578], ["C", "2i", 0.0139, 0.6519, 0.2158], ["C", "2i", 0.0719, 0.6665, 0.9838], ["C", "2i", 0.1074, 0.5818, 0.1221], ["C", "2i", 0.1111, 0.1953, 0.8307], ["C", "2i", 0.1413, 0.1188, 0.9711], ["C", "2i", 0.273, 0.9604, 0.0334], ["C", "2i", 0.3767, 0.8661, 0.9585], ["C", "2i", 0.4074, 0.7707, 0.2374], ["C", "2i", 0.4829, 0.3291, 0.8305], ["C", "2i", 0.5006, 0.7199, 0.0279], ["O", "2i", 0.0832, 0.7931, 0.6916], ["O", "2i", 0.1933, 0.927, 0.4463], ["O", "2i", 0.2645, 0.5983, 0.5609], ["O", "2i", 0.3442, 0.1944, 0.2705], ["O", "2i", 0.3629, 0.0491, 0.6158], ["O", "2i", 0.3943, 0.3613, 0.4445], ["Se", "2i", 0.0927, 0.7682, 0.5329]], "relaxed_in": "r²SCAN+rVV10", "starting_structure": "a measured one from the Crystallography Open Database"}, "values": {"electron_mass_mₑ": "over 50", "electron_masses_by_direction_mₑ": {"at 10° from [01−1]": "over 50", "at 13° from [111]": "over 50", "at 17° from [1−10]": "over 50"}, "electron_density_of_states_mass_mₑ": 22, "effective_density_of_conduction_states_at_300_K_per_cm3": 2.6e+21, "conduction_bottom_at": "Γ", "distance_to_the_next_conduction_band_of_its_spin_eV": 0.12, "hole_mass_mₑ": "over 50", "hole_masses_by_direction_mₑ": {"at 3° from c": "over 50", "at 13° from the normal to the ac plane": "over 50", "at 13° from a": "over 50"}, "hole_density_of_states_mass_mₑ": 19, "effective_density_of_valence_states_at_300_K_per_cm3": 2.1e+21, "valence_top_at": "zone-boundary point k = (0, 0, 0.5)", "distance_to_the_next_valence_band_of_its_spin_eV": 0.26}, "ground_state": {"method": "r²SCAN+rVV10", "program": "dft", "energy_above_hull_meV_per_atom": 225, "magnetic_order": "antiferromagnetic"}, "notes_on_the_results": {"notes": ["The conduction band comes within 0.02 eV of its bottom at the zone-boundary point k = (0, 0, 0.5) too.", "Electrons, whose edge lies at Γ: 440 mₑ at 10° from [01−1], 1600 at 13° from [111] and 2200 at 17° from [1−10], with a harmonic mean of 910. Their band comes within 0.02 eV of that edge at the zone-boundary point k = (0, 0, 0.5), where the gap counts as direct. Their density-of-states mass, with all bands and valleys, is 22.2 mₑ. At the edge's own wavevector, the next band of its spin lies 0.37 eV higher. Among the states within 0.1 eV of the edge, that vertical distance falls to about 0.12 eV.", "Holes, whose edge lies at the zone-boundary point k = (0, 0, 0.5): 150 mₑ at 3° from c, 470 at 13° from the normal to the ac plane and 2200 at 13° from a, with a harmonic mean of 330. Their density-of-states mass, with all bands and valleys, is 19.3 mₑ. At the edge's own wavevector, the next band of its spin lies 0.28 eV lower. Among the states within 0.1 eV of the edge, that vertical distance falls to about 0.26 eV.", "HSE06 puts the conduction bottom at zone-boundary point k = (0.5, 0.5, 0.5), so the electrons' masses may differ from these.", "The gap of these bands, 1.89 eV, is well under HSE06's, 3.44, but HSE06 can overstate the gaps of such compounds, so either may be the nearer.", "The remaining notes are on the crystal's structure and ground state.", "Its volume ends 7% smaller than in the measured structure from which it began. The calculation leaves out thermal and zero-point expansion."], "on_the_method": {"known_error": "We have no test on magnets or on crystals of molecules or on bands as narrow as its electrons' and holes', whose masses depend strongly on the functional, and whose real carriers often hop as small polarons."}}, "run_times": {"this_property": ["r²SCAN+rVV10 single point with band energies, 4 runs (68 atoms, 72 k-points, spin-polarised): from 3.4 min (bands at 50 k-points) to 13 min (bands at 320 k-points) on 16 vCPUs (Intel Xeon), summing to 29 min.", "BoltzTraP2, band interpolation and Boltzmann transport (68 atoms, 10 bands, 111 irreducible k-points): 3 s on 4 vCPUs (AMD EPYC).", "Together these used 7.8 vCPU-hours."]}}